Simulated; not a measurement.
{"formula": "C10H8O4", "space_group": "P-1", "property": "relaxed structure and formation energy", "method": {"name": "r²SCAN+rVV10", "program": "dft", "known_error": "On molecular and organic crystals with hydrogen in our tests, none with a Hubbard U, it put 14 formation energies 0.1 eV per atom below their measured enthalpies, and made volumes 5% too small, on average. Its competing phases and elements may have used any of our builds. Put on one zero, their energies agreed within 0.13 meV per atom in nine of ten, but about one magnetic run in fifty ended in another state."}, "notes": ["The hull is built from a list of measured and predicted phases of these elements, in the same method. Most of those were relaxed by a learned potential and then loosely by DFT, which in a few left the potential's cell as it was.", "The formation energy leaves out zero-point energy, which matters with so much hydrogen.", "The cohesive energy is relative to free atoms, and not to free molecules.", "An organic compound can lie far above the hull and still keep, since its bonds change only over high barriers.", "The groups are judged by their atoms' distances, and leave out bonds to metals.", "A label such as C1 counts that element's sites, in the structure's order.", "The formation energy is relative to graphite, H₂ molecules and O₂ molecules.", "In a crystal of molecules, the gap in r²SCAN+rVV10 was typically 35 to 45% narrower than by G₀W₀ in our tests."], "values": {"formation_energy_eV_per_atom": -0.376, "energy_above_hull_meV_per_atom": 206, "cohesive_energy_eV_per_atom": 5.25, "band_gap_eV": 2.01, "gap_is_direct": true, "least_direct_gap_eV": 2.01, "density_g_per_cm3": 1.67, "volume_Å3_per_atom": 8.7, "magnetic_order": "none", "covalent_groups_of_non_metals_per_formula_unit": {"C10H8O4": 1}, "dimensions_of_bonding": 0, "is_polar": false, "nearest_neighbours_Å": {"H–O": 0.99, "C–H": 1.08, "C–O": 1.24, "C–C": 1.37}, "neighbours": {"C1": "3 H at 1.09 Å and 1 C at 1.49 Å", "C2 and C4": "3 C at 1.37 to 1.49 Å", "C3, C5 and C10": "1 H at 1.08 Å and 2 C at 1.37 to 1.42 Å (C–C–C 119 to 122°)", "C6, C7 and C8": "1 O at 1.34 to 1.36 Å and 2 C at 1.38 to 1.42 Å", "C9": "2 O at 1.24 and 1.36 Å and 1 C at 1.42 Å", "H1, H2, H3, H4, H5 and H7": "1 C at 1.08 to 1.09 Å", "H6": "1 O at 0.99 Å, facing 1 O at 1.73 Å (O–H···O 162°)", "H8": "1 O at 0.99 Å, facing 1 O at 1.85 Å (O–H···O 175°)", "O1 and O3": "1 H at 0.99 Å and 1 C at 1.34 to 1.35 Å", "O2": "2 C at 1.36 Å (122° apart)", "O4": "1 C at 1.24 Å"}, "lowest_mixture_of_other_formulas": [{"formula": "H2O", "space_group": "R-3", "share_of_atoms": 0.545, "formation_energy_eV_per_atom": -1.067, "structure_is_from": "the Materials Project"}, {"formula": "C", "share_of_atoms": 0.455}], "energy_above_that_mixture_meV_per_atom": 206}, "measured": ["Measured at 298 K: a = 6.839 Å, b = 7.143 Å, c = 9.549 Å, α = 68.23°, β = 85.26° and γ = 69.44° (Yang et al., Acta Crystallographica E, 2007; COD 2216524). The relaxed volume is 5.5% smaller. In the measured cell, the relaxed fractional coordinates put every atom but H within 0.06 Å of its measured place, and every H within 0.29 Å. A measured place of H is often rough, above all where it was found with X-rays, which hardly see H and put it too near the atom that it is bonded to.", "Measured: volume 9.21 Å³/atom (298 K, diffraction)."], "structure": {"cell": {"a": 6.603, "b": 7.027, "c": 9.458, "alpha": 68.36, "beta": 85.39, "gamma": 69.98}, "sites": [["C", "2i", 0.1115, 0.4576, 0.2271], ["C", "2i", 0.1929, 0.2178, 0.268], ["C", "2i", 0.1965, 0.1397, 0.5513], ["C", "2i", 0.2264, 0.0747, 0.4247], ["C", "2i", 0.2395, 0.1307, 0.1564], ["C", "2i", 0.2413, 0.9898, 0.6988], ["C", "2i", 0.2997, 0.8513, 0.4551], ["C", "2i", 0.3175, 0.7645, 0.7238], ["C", "2i", 0.3202, 0.9026, 0.191], ["C", "2i", 0.3421, 0.6975, 0.6012], ["H", "2i", 0.0574, 0.4871, 0.7451], ["H", "2i", 0.1241, 0.5429, 0.1063], ["H", "2i", 0.1413, 0.3109, 0.5348], ["H", "2i", 0.2008, 0.5069, 0.2916], ["H", "2i", 0.2235, 0.2331, 0.037], ["H", "2i", 0.2783, 0.9424, 0.9133], ["H", "2i", 0.3995, 0.5264, 0.6189], ["H", "2i", 0.4508, 0.4763, 0.8726], ["O", "2i", 0.2134, 0.0603, 0.8159], ["O", "2i", 0.3376, 0.7718, 0.3404], ["O", "2i", 0.3644, 0.6238, 0.8685], ["O", "2i", 0.3784, 0.8061, 0.1008]], "relaxed_in": "r²SCAN+rVV10", "before_relaxation": {"source": "a measured one from the Crystallography Open Database", "space_group": "P-1", "cell": {"a": 6.839, "b": 7.143, "c": 9.549, "alpha": 68.23, "beta": 85.26, "gamma": 69.44}, "sites": [["C", "2i", 0.1105, 0.4506, 0.2279], ["C", "2i", 0.1929, 0.2131, 0.2691], ["C", "2i", 0.199, 0.134, 0.5502], ["C", "2i", 0.2277, 0.0693, 0.4254], ["C", "2i", 0.2386, 0.1265, 0.1609], ["C", "2i", 0.2419, 0.9867, 0.695], ["C", "2i", 0.3021, 0.8523, 0.4558], ["C", "2i", 0.3178, 0.7672, 0.7203], ["C", "2i", 0.32, 0.9023, 0.1939], ["C", "2i", 0.3444, 0.6995, 0.6007], ["H", "2i", 0.0349, 0.504, 0.7514], ["H", "2i", 0.1263, 0.5196, 0.1223], ["H", "2i", 0.1499, 0.2798, 0.5341], ["H", "2i", 0.187, 0.4891, 0.2861], ["H", "2i", 0.2153, 0.2185, 0.0602], ["H", "2i", 0.2451, 0.9563, 0.8916], ["H", "2i", 0.3898, 0.5538, 0.6168], ["H", "2i", 0.4299, 0.5067, 0.868], ["O", "2i", 0.2139, 0.059, 0.8112], ["O", "2i", 0.3392, 0.7706, 0.3419], ["O", "2i", 0.362, 0.6277, 0.8662], ["O", "2i", 0.3742, 0.8077, 0.1047]]}}, "notes_on_the_results": {"notes": ["DFT reaches this structure both by itself and after a learned potential has taken the relaxation's first steps. No distortion of lower symmetry was looked for, except any that an order of spins or orbitals brings, so the crystal may be unstable against one.", "Its volume ends 6% smaller than in the measured structure from which it began. The calculation leaves out thermal and zero-point expansion.", "The strongest bonds, judged by their lengths, form separate C₁₀H₈O₄ groups, and the shortest contact between those is H–O at 1.73 Å. Between atoms other than H it is O–O at 2.69 Å.", "Another structure of this formula, one from the Materials Project in space group P-1 too, whose strongest bonds, judged by their lengths, form chains, lies 17 meV per atom above the crystal.", "No moments survive from a start with parallel spins.", "The band gap is direct, at the zone-boundary point k = (0, 0, 0.5). Here k is in the reciprocal axes of the conventional cell."]}, "run_times": {"relaxation_and_ground_state": ["The learned potential PET-MAD, first guess at the structure, which DFT may not use (44 atoms): 32 s on 4 vCPUs (Intel Xeon).", "r²SCAN+rVV10 single point, 2 runs (44 atoms, 24 k-points, spin-polarised): 11 to 12 s each on 16 vCPUs (Intel Xeon).", "r²SCAN+rVV10 relaxation, 5 runs (44 atoms): from 3 s (24 k-points, 2 steps) to 37 s (24 k-points, 14 steps) on 16 vCPUs, summing to 89 s.", "r²SCAN+rVV10 single point with band energies, 2 runs (44 atoms, 24 k-points): 4 s (bands at 7 k-points) and 20 s (bands at 118 k-points) on 16 vCPUs.", "Together these used 38 vCPU-minutes."]}}